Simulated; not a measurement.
{"formula": "Mg(NH3)2Cl2", "space_group": "C2/m", "property": "point defect", "of": {"defect": "O on N's site"}, "method": {"name": "r²SCAN+rVV10 supercell at one k-point, searched from several starting structures in PBEsol, corrected for its size, and set against HSE06's band edges", "program": "VASP 6.6.1, with our DFT code for the band edges and the permittivity, and pydefect 0.10.1 for the correction"}, "notes": ["Charges from +1 to −1 were calculated, in a supercell of 88 atoms whose images lie 10.9 Å apart. There, at one mean-value k-point, away from Γ, VASP relaxed twelve defect structures with PBEsol, and then, with r²SCAN+rVV10, the best at each charge that the defect held. A relaxation stops, often at its first step in the second functional, once it is predicted to gain under 4 meV more in the first or 8 meV in the second, and that gain is counted. One that runs out of steps may have up to 50 meV left. The size correction (after Kumagai and Oba) uses a static permittivity of 4.0 to 5.5 by axis.", "The remaining notes are on the crystal's structure and ground state.", "The gap in r²SCAN+rVV10 is typically 20 to 30% too narrow, by our tests."], "caution": "Some of these results are doubtful; see the notes after them.", "structure": {"cell": {"a": 8.066, "b": 8.049, "c": 3.724, "beta": 90.97}, "sites": [["Mg", "2a", 0, 0, 0], ["N", "4i", 0.2654, 0, 0.0079], ["H", "4i", 0.316, 0, 0.7599], ["H", "8j", 0.1851, 0.3989, 0.8645], ["Cl", "4h", 0, 0.2162, 0.5]], "relaxed_in": "r²SCAN+rVV10", "starting_structure": "a calculated one from the Materials Project"}, "values": {"host_band_gap_eV": 6.37, "stable_charges": [1, -1], "transition_levels": [{"charges": "+1/-1", "above_valence_band_eV": 3.53, "below_conduction_band_eV": 2.84}], "formation_energy_with_fermi_level_at_valence_band_top_eV": {"+1": -0.88, "0": 3.26, "-1": 6.18}, "formation_energy_with_fermi_level_in_mid_gap_eV": 2.31, "growth_for_these_energies": {"chemical_potentials_from_elements_at_0_K_eV": {"O": -3.24, "N": -1.03}, "in_equilibrium_with": ["N₂ gas at 1000 K and 1 bar", "solid MgCl₂ from the Materials Project", "solid NH₄Cl from the Materials Project", "solid Mg(OH)Cl (structure by analogy)"]}}, "ground_state": {"method": "r²SCAN+rVV10", "program": "our DFT code", "energy_above_hull_meV_per_atom": 0, "magnetic_order": "none"}, "notes_on_the_results": {"notes": ["The perfect crystal gains by a distortion that a defect or a carrier set off in another calculation, so it is probably unstable at 0 K, and these numbers are for the undistorted form.", "Aligned by the mean electrostatic potential, HSE06's valence-band top lies 0.62 eV below r²SCAN+rVV10's, and its conduction-band bottom 0.26 eV above r²SCAN+rVV10's, whose gap is 5.49 eV with the supercell's settings. Unless it is said below, a deep level stays put while those edges move, so its depth changes by that edge's shift.", "The level (+1/−1) takes more than one electron at once (negative U), and there the charge 0 lies 0.61 eV higher.", "At a charge of +1, it has 3 H at 1.00 to 1.04 Å, where N had 3 H at 1.02 Å, and lies 0.6 Å off the site, and 3 H atoms have moved 0.6 to 0.8 Å off their sites. At a charge of −1, it has 1 H at 0.96 Å, where N had 3 H at 1.02 Å (of which 2 H are now 1.96 to 2.67 Å away), and lies 0.8 Å off the site, and one H atom has moved 1.5 Å off its site.", "By these energies the crystal can't form from Cl₂, H₂ and N₂ at 1000 K and 1 bar (−1.20 eV for Cl, −0.71 eV for H and −1.03 eV for N), so the growth that needs the least of those gases is taken, whether or not it is the best.", "At a charge of +1 and −1 at least one starting structure didn't settle, or rearranged the whole cell, and is left out.", "With the Fermi level less than 0.88 eV above the valence-band top, or less than 0.19 eV below the conduction-band bottom, its energy is below zero, so it would form until it had pushed the Fermi level back.", "Only the nearest neighbours are listed, so longer bonds may be left out. HSE06 often makes so wide a gap too narrow, by a few tenths of an eV or, in the widest, by over 2 eV, so levels may lie further from one edge or both than is given, and one just inside the true gap may be missed. The edges' error also passes into the formation energies of charged states, and of those with a shallow or localised carrier.", "The remaining notes are on the crystal's structure and ground state.", "The crystal's relaxation began in space group C2 with 11 atoms in the primitive cell, and ended within 0.03 Å of the higher symmetry of space group C2/m."], "on_the_method": {"known_error": "Twenty donors' levels were 0.15 eV from measured ones on average, but the seven deeper than 0.1 eV were 0.4 off and the worst 1.4; formation energies were 0.5 eV off for Schottky and Frenkel pairs, nearly all in halides, and a like calculation of neutral oxygen vacancies was 0.8 eV off."}}, "run_times": {"this_property": ["Our DFT code, r²SCAN single point, 2 runs (11 atoms): 6 s (72 k-points) and 12 s (320 k-points) on 4 vCPUs (Intel Xeon).", "Our DFT code, r²SCAN single point with band energies, 3 runs (11 atoms): from 7 s (72 k-points, bands at 5 k-points) to 11 s (72 k-points, bands at 151 k-points) on 4 vCPUs (Intel Xeon), summing to 27 s.", "Our DFT code, HSE06 single point (11 atoms, 54 k-points): 15 s on 16 vCPUs (Intel Xeon).", "Our DFT code, r²SCAN DFPT Γ-point phonons, permittivity and Born charges with their ground state (11 atoms, 72 k-points, further k-points of its own for the field's response): 19 s on 16 vCPUs (Intel Xeon).", "pydefect, finite-size charge corrections, 13 runs: 2 to 5 s each on 4 vCPUs (Intel Xeon), summing to 36 s.", "Its runs, timed or not, include those on the perfect crystal, and any on an element, but not those behind its hull of competing phases."]}}